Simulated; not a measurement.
{"formula": "Li6NBrCl2", "space_group": "C2/m", "property": "effective masses", "method": {"name": "r²SCAN without spin–orbit coupling or phonons, as the bare bands' conductivity masses, averaged over each edge's carriers at 300 K", "program": "The DFT code and BoltzTraP2 26.3.1", "known_error": "We have no test on bands as narrow as its holes', whose masses depend strongly on the functional, and whose real carriers often hop as small polarons, while in our tests the electrons' masses of 12 semiconductors were 8% off HSE06's."}, "notes": ["A carrier's mass is the harmonic mean over directions.", "The distance to the next band is the least at one k-point, among the states within 0.1 eV of the edge.", "Coordinates of k are in the reciprocal axes of the conventional cell.", "The remaining notes are on the crystal's structure and ground state.", "The gap in r²SCAN is typically 20 to 30% too narrow, by our tests."], "values": {"electron_mass_mₑ": 0.45, "electron_masses_by_direction_mₑ": {"at 12° from the normal to the bc plane": 0.4, "along b": 0.45, "at 12° from c": 0.5}, "electron_density_of_states_mass_mₑ": 0.44, "effective_density_of_conduction_states_at_300_K_per_cm3": 7.3e+18, "conduction_bottom_at": "Γ", "distance_to_the_next_conduction_band_eV": 0.38, "hole_mass_mₑ": 6.0, "hole_masses_by_direction_mₑ": {"at 3° from a": 2.4, "at 3° from the normal to the ab plane": 20, "along b": 38}, "hole_density_of_states_mass_mₑ": 14, "effective_density_of_valence_states_at_300_K_per_cm3": 1.3e+21, "valence_top_at": "zone-boundary point k = (1, 0, −0.5)", "distance_to_the_next_valence_band_eV": 0.01}, "structure": {"cell": {"a": 8.037, "b": 7.915, "c": 6.495, "beta": 124.2}, "sites": [["Li", "4i", 0.1292, 0, 0.8271], ["Li", "8j", 0.16, 0.1765, 0.2269], ["N", "2a", 0, 0, 0], ["Br", "2b", 0, 0.5, 0], ["Cl", "4h", 0, 0.2251, 0.5]], "relaxed_in": "r²SCAN", "starting_structure": "a calculated one, made by putting other elements into a structure from the Materials Project or the Crystallography Open Database and relaxing it with the learned potential PET-OMat"}, "ground_state": {"method": "r²SCAN", "program": "dft", "energy_above_hull_meV_per_atom": 29, "magnetic_order": "none"}, "run_times": {"this_property": ["r²SCAN single point with band energies (10 atoms, 60 k-points, bands at 91 k-points): 11 s on 4 vCPUs (Intel Xeon).", "r²SCAN single point with band energies, 4 runs (10 atoms, 60 k-points): from 6 s (bands at 208 k-points) to 14 s (bands at 320 k-points) on 16 vCPUs (Intel Xeon), summing to 38 s.", "BoltzTraP2, band interpolation and Boltzmann transport (10 atoms, 5 bands, 558 irreducible k-points): 8 s on 4 vCPUs (AMD EPYC).", "Together these used 11 vCPU-minutes."]}}